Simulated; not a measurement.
{"formula": "Cs3NaIrO4", "space_group": "C2/c", "property": "Mössbauer parameters", "of": {"nucleus": "193Ir"}, "method": {"name": "r²SCAN", "program": "dft", "known_error": "These runs use the DFT code's usual PAW data, as the ground state did."}, "notes": ["The hyperfine field rests on the calculated magnetic order, leaves out its orbital and dipolar parts, which can be as large, and isn't given as a value. It has hardly been tested at this nucleus, and may be several times off.", "Spin–orbit coupling is left out, which can move the gradients at and beside Ir. In our tests it moved some heavy elements' by next to nothing, and Bi's in Bi₂Se₃ by over half.", "The gradients are those of the magnetic state, whose order, uneven filling of the orbitals or slight distortion can give a site a gradient or an asymmetry that the structure's symmetry forbids.", "The gradient at Ir depends on how its open d shell is filled, which spin–orbit coupling, left out here, can change. In our tests on four salts of Fe with nearly degenerate d orbitals, the splittings were mostly 1.6 to 3 times too large.", "The remaining notes are on the crystal's structure and ground state.", "The magnetic orders were compared without spin–orbit coupling, which is strong on Ir, and can change which is lowest.", "r²SCAN can choose the wrong magnetic order, or give one to a crystal that really has none."], "caution": "The crystal's structure or ground state is in some doubt; see the notes after the results.", "structure": {"cell": {"a": 10.879, "b": 11.039, "c": 6.859, "beta": 96.5}, "sites": [["Cs", "4e", 0, 0.0979, 0.25], ["Cs", "8f", 0.1631, 0.4207, 0.4354], ["Na", "4e", 0, 0.7729, 0.25], ["Ir", "4c", 0.25, 0.25, 0], ["O", "8f", 0.0935, 0.3262, 0.0178], ["O", "8f", 0.1656, 0.1141, 0.8733]], "relaxed_in": "r²SCAN", "starting_structure": "a guess, made by putting other elements into another crystal's structure, and relaxing or resizing it with learned potentials"}, "values": {"sites": {"Ir": {"isomer_shift_mm_per_s": 1.79, "quadrupole_splitting_mm_per_s": 8.28, "Vzz_1e21_V_per_m2": 53.7, "asymmetry": 0.03, "Vzz_axis": "at 90° to its shortest bond (to O)", "contact_hyperfine_field_T": null}}}, "ground_state": {"method": "r²SCAN", "program": "dft", "energy_above_hull_meV_per_atom": 0, "magnetic_order": "antiferromagnetic"}, "notes_on_the_results": {"notes": ["The parameters are for atoms at rest. Velocities are for the γ ray of 73 keV. The splitting has the sign of eQVzz, for the ground level's tabulated quadrupole moment Q of +751 mb (Stone, IAEA, INDC(NDS)-0833, 2021).", "At Ir the calculation gives a contact hyperfine field of size 78.7 T.", "By Löwdin's projections in the DFT code, Ir's d orbitals hold 6.95 electrons, and dxy + dx²−y² − (dxz + dyz)/2 − dz² is −0.72, with z along the axis of Vzz. These counts move charge from anions to cations, so they compare only between sites with like neighbours, and to about 0.03 electron. A positive imbalance makes Vzz more positive, but uneven p orbitals, which aren't counted, often outweigh it.", "The isomer shift is against Ir metal, from the density at the nucleus by a straight line that is fitted to the measured shifts of 7 sites. So few sites make the known error itself unsure, and five of them are complex ions, which we calculated in salts of our own choice.", "The remaining notes are on the crystal's structure and ground state.", "Without a U, the gap in r²SCAN of a compound with moments on an open d shell can be several times too narrow."]}, "run_times": {"this_property": ["r²SCAN single point with electric field gradients (18 atoms, 108 k-points, spin-polarised): 2.2 min on 4 vCPUs (Intel Xeon).", "r²SCAN single point (18 atoms, 108 k-points, spin-polarised): 33 s on 16 vCPUs (AMD EPYC).", "Together these used 18 vCPU-minutes."]}}